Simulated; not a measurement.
{"material": "Im-3m Cr(111) on P6₂22 NbSi₂(0001)", "family": "joints between two conductors", "design": {"substrate": "NbSi2", "film": "Cr", "fit": 1}, "method": "One abrupt interface between two stoichiometric slabs in vacuum, at 0 K, with the film strained to the substrate. Indices are on the axes of each space group's standard setting. Each crystal was relaxed beforehand in r²SCAN+rVV10 in VASP. The learned potential PET-MAD ranked its faces and endings, and with D3 chose the arrangement, and but for magnetic metals and some other magnets set the film's thinning and inner displacements and each slab's far face, which DFT holds as they are. r²SCAN+rVV10 in our DFT code (PAW, 480 eV, dipole correction) relaxed up to 6 Å on each side of the interface, and the same atoms of each slab alone, for up to three pairs of endings. The values are those of the pair with the highest work of separation less the cost of its two cuts, which is the potential's less what the bare slabs gain in DFT.", "check_against_measurements": {"summary": "The works were compared with published values for 30 pairs. The 6 pairs of solid elements, whose values rest on estimated surface energies, were 0.27 J/m² off (root mean square), but the 24 of a metal on a carbide, nitride or boride, mostly measured as liquid drops and then raised by 28% (the median by which the solid metals' calculated surface energies exceed their liquids' measured surface tensions), were 1.3 J/m² too high on average, and their differences hardly beat predicting none (1.15 against 1.26 J/m²). The work functions of 41 faces, nearly all of elements, were 0.31 eV off, and 0.11 eV too low on average. Works between other compounds, and the distance, are unchecked. About a fifth of the library was added after this comparison: most of its magnets, ordered alloys and semimetals, every crystal of over 24 atoms, and those with Pr, Nd or a noble gas.", "properties": {"work of separation": {"bar": "missed, with an error in a change of 1.18 J/m², against a bar of 0.45 and 1.44 for predicting no change", "least_change_taken_as_resolved": "1.45 J/m²"}, "contact potential": {"bar": "missed, with an error in a change of 0.41 eV, against a bar of 0.30 and 0.82 for predicting no change", "least_change_taken_as_resolved": "0.45 eV"}}}, "warnings": ["r²SCAN makes chromium's moments several times too large, and its real order is a spin-density wave, so these values needn't be real chromium's.", "Chromium's calculated lattice constant is 2.3% over the measured one, so the strains aren't real chromium's.", "Nothing tests whether the two crystals would react, or whether this interface could be grown. Other faces, endings or oxygen contents can give very different values."], "caution": "Some of these results are doubtful; see the notes after them.", "substrate": {"formula": "NbSi2", "space_group": "P6_222", "lattice_lengths_A": [4.785, 4.785, 6.576], "face": "(0001)", "cells_in_the_ending": 1, "outer_planes_before_relaxing": "NbSi₂, NbSi₂ at 2.2 Å", "bare_work_function_eV": 4.15}, "film": {"formula": "Cr", "space_group": "Im-3m", "lattice_lengths_A": [2.951, 2.951, 2.951], "face": "(111)", "cells_in_the_ending": 1, "outer_planes_before_relaxing": "Cr, Cr at 0.9 Å, Cr at 1.7 Å, Cr at 2.6 Å", "note": "The lattice lengths are the unstrained crystal's, and the bare levels the strained film's.", "bare_work_function_eV": 3.74}, "fit": "4 cells of Cr(111) on 3 of NbSi₂(0001), with [1-10] along [1-100], in 59.5 Å² and 110 atoms; the film is strained by −0.7% and −0.7% in the plane and +0.8% along its normal", "values": {"work_of_separation_J_per_m2": 3.87, "shortest_distance_across_A": 2.34, "contact_potential_eV": -0.41}, "standard_errors": {}, "definitions": {"work_of_separation_J_per_m2": "The energy to part the interface into two relaxed slabs, with the film still strained.", "shortest_distance_across_A": "The shortest distance between an atom of the substrate and one of the film.", "contact_potential_eV": "The film's work function less the substrate's, on the bare faces that join."}, "search": ["the learned potential PET-MAD, with D3's dispersion, relaxed 32 placings, and has a work of separation of 4.79 J/m² for this one", "NbSi₂ ends, before relaxing and in one cell of its face, in NbSi₂, NbSi₂ at 2.2 Å", "Cr ends, before relaxing and in one cell of its face, in Cr, Cr at 0.9 Å, Cr at 1.7 Å, Cr at 2.6 Å", "the potential has no spin, and was given V in place of Cr", "in the search, magnetic Cr kept its bulk's structure throughout"], "other_endings": [], "bonding": "shortest distance across 2.34 Å (Cr–Si, the film's atom first); contacts within 1.17 times their covalent radii and 0.7 Å of both atoms' shortest: Cr–Si 26.9 per nm² at 2.34–2.76 Å, Cr–Nb 21.9 per nm² at 2.50–3.33 Å", "magnetism": ["bulk Cr is antiferromagnetic, with 2.7 µB on Cr, which came lowest from 3 collinear starts in VASP's r²SCAN before it was relaxed, by 293 meV for each magnetic atom; longer and non-collinear orders weren't tried, and the real crystal's may differ", "in our DFT code's spheres, which differ from VASP's, its magnetic atoms nearest the interface have 1.9 to 2.5 µB on Cr, against 3.0 to 3.2 µB on Cr at the bare face; inside the slab they have 2.4 µB on Cr", "Cr's cells are counted as magnetic ones, and its slab's moments needn't cancel", "with spins started as in the bulk, the joined cell has −2.1 µB, and its parts −1.4"], "moments_of_the_structures_atoms_bohr_magnetons": [-0.02, 0.0, -0.0, 0.0, -0.0, 0.0, 0.0, 0.0, 0.0, -0.01, -0.0, -0.0, 0.01, -0.0, 0.01, -0.45, -0.02, -0.01, -0.02, -0.0, -0.0, 0.0, 0.0, -0.0, 0.0, 0.0, 0.0, -0.01, 0.0, -0.0, 0.01, 0.01, 0.01, -0.11, -0.02, -0.02, -0.04, -0.0, -0.0, 0.0, -0.0, -0.0, 0.0, 0.0, -0.0, 0.01, 0.0, 0.0, -0.02, 0.01, -0.0, 0.02, 0.0, -0.01, -3.29, 2.96, -2.55, 2.55, -2.45, 2.46, -2.42, 2.41, -2.43, 2.37, -2.31, 2.51, -2.31, 1.94, -3.29, 2.95, -2.55, 2.55, -2.46, 2.46, -2.44, 2.42, -2.42, 2.46, -2.26, 2.42, -2.54, 2.35, -3.29, 2.96, -2.55, 2.56, -2.45, 2.45, -2.42, 2.41, -2.33, 2.36, -2.29, 2.23, -2.17, 2.37, -3.29, 2.96, -2.55, 2.55, -2.46, 2.46, -2.43, 2.42, -2.39, 2.43, -2.34, 2.59, -2.32, 2.54], "structure": {"cell_A": [[0.0, 8.287, 0.0], [-7.177, -4.144, 0.0], [0.0, 0.0, 38.4]], "symbols": "Nb Si Si Nb Si Si Nb Si Si Nb Si Si Nb Si Si Nb Si Si Nb Si Si Nb Si Si Nb Si Si Nb Si Si Nb Si Si Nb Si Si Nb Si Si Nb Si Si Nb Si Si Nb Si Si Nb Si Si Nb Si Si Cr Cr Cr Cr Cr Cr Cr Cr Cr Cr Cr Cr Cr Cr Cr Cr Cr Cr Cr Cr Cr Cr Cr Cr Cr Cr Cr Cr Cr Cr Cr Cr Cr Cr Cr Cr Cr Cr Cr Cr Cr Cr Cr Cr Cr Cr Cr Cr Cr Cr Cr Cr Cr Cr Cr Cr", "substrate_atoms": 54, "positions_from_the_learned_potential_A": [[-4.78, 4.15, 7.33], [-2.34, 2.78, 7.27], [-4.85, 1.37, 7.27], [-3.59, 2.07, 9.47], [-6.04, 3.49, 9.45], [-1.15, 0.66, 9.45], [-1.2, 2.07, 11.63], [-3.54, 3.49, 11.64], [-3.64, 0.66, 11.64], [-4.78, 4.14, 13.8], [-2.37, 2.85, 13.81], [-4.81, 1.31, 13.81], [-3.66, 2.13, 15.91], [-6.16, 3.47, 15.9], [-1.17, 0.81, 16.1], [-3.09, 2.5, 18.8], [-4.9, 4.31, 17.67], [-4.16, 0.38, 17.66], [-7.18, 0.0, 7.33], [-4.73, -1.36, 7.27], [-0.06, 1.37, 7.27], [-5.98, -2.07, 9.47], [-1.25, 3.49, 9.45], [-3.54, 4.8, 9.45], [-3.59, -2.07, 11.63], [-5.93, -0.65, 11.64], [-6.03, 4.8, 11.64], [-0.01, 4.13, 13.81], [-4.81, -1.34, 13.79], [-7.17, -2.84, 13.82], [-5.93, -2.09, 15.99], [-1.26, 3.36, 16.14], [-3.39, 4.79, 15.94], [-3.38, 6.29, 18.44], [-6.09, -0.97, 18.48], [-6.74, 4.37, 19.35], [-2.39, 0.0, 7.33], [-7.12, 2.78, 7.27], [-2.45, 5.51, 7.27], [-1.2, 6.22, 9.47], [-3.65, -0.65, 9.45], [-5.93, 0.66, 9.45], [-5.98, 2.07, 11.63], [-1.14, -0.65, 11.64], [-1.24, 4.8, 11.64], [-2.38, 0.02, 13.82], [-0.06, 6.94, 13.81], [-2.33, 5.48, 13.81], [-1.18, 6.17, 16.15], [-3.54, -0.89, 15.86], [-6.0, 0.63, 15.97], [-6.01, 2.01, 18.17], [-1.75, 0.16, 18.38], [-1.1, 4.51, 18.44], [-2.01, 4.4, 31.13], [-4.41, 4.4, 30.27], [-3.21, -1.81, 29.41], [-2.01, 4.4, 28.56], [-4.41, 4.4, 27.7], [-3.21, -1.81, 26.84], [-2.01, 4.4, 25.98], [-4.41, 4.4, 25.12], [-3.21, -1.81, 24.26], [-2.01, 4.4, 23.4], [-4.41, 4.4, 22.55], [-3.21, -1.81, 21.69], [-2.01, 4.4, 20.83], [-4.41, 4.4, 19.97], [-2.01, 0.26, 31.13], [-4.41, 0.26, 30.27], [-3.21, 2.33, 29.41], [-2.01, 0.26, 28.56], [-4.41, 0.26, 27.7], [-3.21, 2.33, 26.84], [-2.01, 0.26, 25.98], [-4.41, 0.26, 25.12], [-3.21, 2.33, 24.26], [-2.01, 0.26, 23.4], [-4.41, 0.26, 22.55], [-3.21, 2.33, 21.69], [-2.01, 0.26, 20.83], [-4.41, 0.26, 19.97], [-5.6, 2.33, 31.13], [-0.82, 6.47, 30.27], [-6.8, -3.89, 29.41], [-5.6, 2.33, 28.56], [-0.82, 6.47, 27.7], [-6.8, -3.89, 26.84], [-5.6, 2.33, 25.98], [-0.82, 6.47, 25.12], [-6.8, -3.89, 24.26], [-5.6, 2.33, 23.4], [-0.82, 6.47, 22.55], [-6.8, -3.89, 21.69], [-5.6, 2.33, 20.83], [-0.82, 6.47, 19.97], [-5.6, -1.81, 31.13], [-0.82, 2.33, 30.27], [-6.8, 0.26, 29.41], [-5.6, -1.81, 28.56], [-0.82, 2.33, 27.7], [-6.8, 0.26, 26.84], [-5.6, -1.81, 25.98], [-0.82, 2.33, 25.12], [-6.8, 0.26, 24.26], [-5.6, -1.81, 23.4], [-0.82, 2.33, 22.55], [-6.8, 0.26, 21.69], [-5.6, -1.81, 20.83], [-0.82, 2.33, 19.97]], "relaxed_positions_A": [[-4.78, 4.15, 7.33], [-2.34, 2.78, 7.27], [-4.85, 1.37, 7.27], [-3.59, 2.07, 9.47], [-6.04, 3.49, 9.45], [-1.15, 0.66, 9.45], [-1.2, 2.07, 11.63], [-3.54, 3.49, 11.64], [-3.64, 0.66, 11.64], [-4.77, 4.15, 13.85], [-2.37, 2.84, 13.84], [-4.8, 1.3, 13.83], [-3.66, 2.11, 15.96], [-6.13, 3.47, 15.94], [-1.18, 0.86, 16.06], [-3.21, 2.9, 18.88], [-5.13, 4.5, 17.83], [-3.6, 0.6, 17.99], [-7.18, 0.0, 7.33], [-4.73, -1.36, 7.27], [-0.06, 1.37, 7.27], [-5.98, -2.07, 9.47], [-1.25, 3.49, 9.45], [-3.54, 4.8, 9.45], [-3.59, -2.07, 11.63], [-5.93, -0.65, 11.64], [-6.03, 4.8, 11.64], [-0.02, 4.13, 13.86], [-4.79, -1.33, 13.83], [-7.18, -2.83, 13.84], [-5.94, -2.07, 16.0], [-1.27, 3.37, 16.19], [-3.42, 4.79, 16.08], [-3.45, 6.35, 18.4], [-6.05, -0.68, 18.39], [-6.93, 4.55, 19.48], [-2.39, 0.0, 7.33], [-7.12, 2.78, 7.27], [-2.45, 5.51, 7.27], [-1.2, 6.22, 9.47], [-3.65, -0.65, 9.45], [-5.93, 0.66, 9.45], [-5.98, 2.07, 11.63], [-1.14, -0.65, 11.64], [-1.24, 4.8, 11.64], [-2.38, -0.01, 13.85], [-0.02, 6.95, 13.81], [-2.39, 5.46, 13.83], [-1.17, 6.13, 16.04], [-3.66, -0.72, 15.98], [-5.92, 0.61, 16.06], [-6.07, 2.09, 18.18], [-1.31, -0.52, 18.02], [-1.13, 4.72, 18.48], [-2.14, 4.6, 31.15], [-4.54, 4.6, 30.29], [-3.34, -1.61, 29.43], [-2.14, 4.6, 28.57], [-4.54, 4.6, 27.71], [-3.34, -1.61, 26.86], [-2.14, 4.6, 26.0], [-4.53, 4.61, 25.16], [-3.34, -1.6, 24.29], [-2.14, 4.61, 23.44], [-4.53, 4.61, 22.63], [-3.36, -1.62, 21.71], [-2.17, 4.66, 20.88], [-4.62, 4.51, 20.17], [-2.14, 0.46, 31.15], [-4.54, 0.46, 30.29], [-3.34, 2.53, 29.43], [-2.14, 0.46, 28.57], [-4.54, 0.46, 27.71], [-3.34, 2.53, 26.86], [-2.14, 0.46, 26.0], [-4.53, 0.46, 25.14], [-3.33, 2.53, 24.29], [-2.15, 0.46, 23.42], [-4.52, 0.46, 22.56], [-3.31, 2.53, 21.71], [-2.13, 0.48, 20.73], [-4.6, 0.5, 20.11], [-5.73, 2.53, 31.15], [-0.95, 6.68, 30.29], [-6.93, -3.68, 29.43], [-5.73, 2.53, 28.57], [-0.95, 6.68, 27.71], [-6.93, -3.68, 26.86], [-5.73, 2.53, 26.0], [-0.95, 6.68, 25.15], [-6.93, -3.68, 24.31], [-5.72, 2.53, 23.46], [-0.96, 6.68, 22.61], [-6.95, -3.68, 21.86], [-5.74, 2.55, 20.96], [-0.93, 6.59, 20.17], [-5.73, -1.61, 31.15], [-0.95, 2.53, 30.29], [-6.93, 0.46, 29.43], [-5.73, -1.61, 28.57], [-0.95, 2.53, 27.71], [-6.93, 0.46, 26.86], [-5.73, -1.61, 26.0], [-0.95, 2.53, 25.14], [-6.92, 0.46, 24.29], [-5.73, -1.61, 23.44], [-0.95, 2.54, 22.57], [-6.91, 0.46, 21.75], [-5.7, -1.66, 20.82], [-0.84, 2.64, 20.01]], "largest_force_eV_per_A": 0.036}, "notes_on_the_results": {"known_limit": "The crystals have begun to react or mix, which the values include, where atoms have lost at least half of their shortest bonds to their own crystal and are bonded to the other: 1 Si of NbSi₂ (from Nb to Cr).", "warnings": ["The joined cell has rearranged, moving an atom of Nb in NbSi₂ by 2.3 Å, and another search could end elsewhere."]}, "run_times": ["structure search with the learned potential PET-MAD and D3 (110 atoms): 211 s on 16 vCPUs (AMD EPYC).", "r²SCAN+rVV10 relaxation of a slab in our DFT code, 4 runs (54 to 110 atoms): 58 to 1,622 s each on 16 vCPUs (AMD EPYC, Intel Xeon).", "r²SCAN+rVV10 single point of a slab in our DFT code (110 atoms): 3,124 s on 60 vCPUs (AMD EPYC).", "r²SCAN+rVV10 single point of a slab in our DFT code, 2 runs (54 to 56 atoms): 38 to 154 s each on 16 vCPUs (AMD EPYC)."]}